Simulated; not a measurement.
{"formula": "CaMg2Ga4", "space_group": "C2/c", "property": "electric field gradients and quadrupole couplings", "method": {"name": "r²SCAN", "program": "dft", "known_error": "In our tests on 74 crystals, 83 quadrupole couplings of various elements lay typically 10% from the measured ones, and within 25% four times in five, though small ones can be far off."}, "notes": ["The gradients are for atoms at rest. Vzz is the tensor's principal value of largest size. A coupling is the size of eQVzz/h, for the isotope's tabulated quadrupole moment Q (Stone, IAEA, INDC(NDS)-0833, 2021). A site's number counts its element's sites in the structure's order."], "caution": "Some of these results are doubtful; see the notes after them.", "structure": {"cell": {"a": 16.402, "b": 5.98, "c": 6.04, "beta": 101.01}, "sites": [["Ca", "4e", 0, 0.2441, 0.25], ["Mg", "8f", 0.1944, 0.483, 0.5881], ["Ga", "8f", 0.0769, 0.264, 0.7894], ["Ga", "8f", 0.1586, 0.0066, 0.0863]], "relaxed_in": "r²SCAN", "starting_structure": "a calculated one from the Alexandria database"}, "values": {"sites": {"Ca": {"Vzz_1e21_V_per_m2": -0.6, "asymmetry": 0.81, "isotope": "43Ca", "quadrupole_coupling_size_MHz": 0.593, "highest_NQR_line_MHz": 0.118}, "Mg": {"Vzz_1e21_V_per_m2": 1.39, "asymmetry": 0.16, "isotope": "25Mg", "quadrupole_coupling_size_MHz": 6.69, "highest_NQR_line_MHz": 2.0}, "Ga1": {"Vzz_1e21_V_per_m2": -1.69, "asymmetry": 0.1, "Vzz_axis": "at 15° to its shortest bond (to Ga)", "isotope": "69Ga", "quadrupole_coupling_size_MHz": 6.99, "highest_NQR_line_MHz": 3.5}, "Ga2": {"Vzz_1e21_V_per_m2": 7.15, "asymmetry": 0.72, "Vzz_axis": "at 77° to its shortest bond (to Ga)", "isotope": "69Ga", "quadrupole_coupling_size_MHz": 29.6, "highest_NQR_line_MHz": 16.0}}}, "ground_state": {"method": "r²SCAN", "program": "dft", "energy_above_hull_meV_per_atom": 38, "magnetic_order": "none"}, "notes_on_the_results": {"notes": ["By Löwdin's projections, Ga1's p orbital along the axis of Vzz holds 0.91 electrons, and the two across it 0.86 each on average; Ga2's p orbital along the axis of Vzz holds 0.76 electrons, and the two across it 0.93 each on average. These counts move charge from anions to cations, so they compare only between sites with like neighbours, and to about 0.03 electron. In our tests an imbalance of under 0.2 electron followed the gradient poorly.", "At Ca and Mg, a coarser mesh of k-points may change the gradient by up to a quarter, or by 0.04 × 10²¹ V/m² where it is small.", "Where the asymmetry is near 1, Vzz's sign and axis say little."]}, "run_times": {"this_property": ["r²SCAN single point with electric field gradients, 2 runs (14 atoms): 15 s (336 k-points) and 31 s (768 k-points) on 16 vCPUs (AMD EPYC).", "r²SCAN single point (14 atoms, 336 k-points): 20 s on 16 vCPUs (AMD EPYC).", "Together these used 18 vCPU-minutes."]}}